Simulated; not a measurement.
{"formula": "ScZr4TiSi4", "space_group": "P4/m", "property": "orbital make-up of the electronic states", "method": {"name": "r²SCAN, with Löwdin's projections of the states", "program": "our DFT code", "known_error": "In our tests on 61 crystals, our DFT code and VASP agreed within 0.05 eV on a centre and 1 point on a share nine times in ten, but another choice of orbitals often changes a share by 10 to 60% of itself, and typically moves a centre by 0.1 eV, or by 0.3 for an early metal's d and 0.7 for a metal's p."}, "notes": ["Our DFT code projects the states on free atoms' orbitals, made orthogonal by Löwdin's method, and our own script averages over energy, so counts and shares are approximate.", "A shell's centre is the mean energy of the middle 80% of its filled states, over all its element's atoms, and its marks are the means around their 10% and 90% points. Its count includes its share of the bonds, so a formally empty shell has one too.", "Energies are from the Fermi level, and states are counted down to −17 eV. A shell may have gaps between its marks, so its centre is a mean and needn't be a level. Weight in a distant band can pull a mark far out, and the centre too.", "Densities of states are of both spins, and are converged to about 5%, except beside narrow peaks and in dips. Those at the Fermi level are averaged over about 0.1 eV, so beside a steep edge they take in its tail.", "The rest of the states lies in shells that aren't named, such as most elements' outer s, or in no orbital, as between the atoms. Most metals' empty p shells aren't projected on, so their neighbours' counts and shares take in part of that weight.", "The d shell of Sc is wide enough to take in part of the neighbours' states, so its weight in the filled states and at the Fermi level can be too high.", "The remaining notes are on the crystal's structure and ground state.", "r²SCAN can give a metal moments that are too large, or that the real one lacks, and can choose the wrong order."], "values": {"filled_shells": {"Sc 3d": {"electrons_per_atom": 1.8, "centre_eV": -1.38, "lower_mark_eV": -4.7, "upper_mark_eV": -0.2}, "Zr 4d": {"electrons_per_atom": 3.2, "centre_eV": -1.98, "lower_mark_eV": -5.7, "upper_mark_eV": -0.4}, "Ti 3d": {"electrons_per_atom": 2.8, "centre_eV": -1.19, "lower_mark_eV": -3.6, "upper_mark_eV": -0.3}, "Si 3p": {"electrons_per_atom": 3.0, "centre_eV": -3.01, "lower_mark_eV": -5.6, "upper_mark_eV": -1.3}}, "states_at_the_fermi_level_per_eV_per_atom": 0.56, "mean_states_per_eV_per_atom_in_ranges_from_the_fermi_level": {"−1.5 to 0 eV": 0.73, "−0.3 to 0 eV": 0.7, "0 to 0.3 eV": 0.7, "0 to 1.5 eV": 0.51}, "shares_at_the_fermi_level_percent": {"Zr 4d": 52, "Ti 3d": 17, "Sc 3d": 15, "Si 3p": 6, "the rest": 9}, "states_at_the_fermi_level_per_eV_per_atom_of_its_element": {"Sc 3d": 0.85, "Zr 4d": 0.73, "Ti 3d": 0.97, "Si 3p": 0.08}}, "structure": {"cell": {"a": 6.974, "c": 3.757}, "sites": [["Sc", "1a", 0, 0, 0], ["Zr", "4k", 0.1776, 0.3323, 0.5], ["Ti", "1c", 0.5, 0.5, 0], ["Si", "4j", 0.1263, 0.6224, 0]], "relaxed_in": "r²SCAN", "starting_structure": "a calculated one, made by putting other elements into a structure from the Materials Project or the Crystallography Open Database and relaxing it with the learned potential PET-OMat"}, "ground_state": {"method": "r²SCAN", "program": "our DFT code", "energy_above_hull_meV_per_atom": 28, "magnetic_order": "ferrimagnetic"}, "notes_on_the_results": {"notes": ["Within 1.5 eV of the Fermi level the density of states, per eV and atom and averaged over about 0.1 eV, is highest (0.85) at −0.75 eV. Within 1.5 eV of the Fermi level it is lowest (0.25) at +0.90 eV."]}, "run_times": {"this_property": ["Our DFT code, r²SCAN single point with density of states (20 atoms, 180 k-points, 10×10×10 k-mesh for the density of states, spin-polarised): 4.5 min on 16 vCPUs (AMD EPYC)."]}}